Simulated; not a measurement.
{"formula": "Lu2Ta2O7", "space_group": "Fd-3m", "property": "Seebeck coefficient against doping and temperature", "of": {"carriers": "holes"}, "method": {"name": "Boltzmann equation at a constant relaxation time, on HSE06's bands with spin–orbit coupling, as our own script fitted them to its levels and r²SCAN's", "program": "The DFT code and BoltzTraP2 26.3.1", "known_error": "In our tests on five undoped semimetals at 300 K, it had the wrong sign in two, and missed the measured coefficients by 8 to 79 μV/K, while it gave another, Fe₂VAl, a false gap of about 1 eV. In later tests with the DFT code on ScAs and WSi₂, whose bands overlap by over 1 eV, it had the right signs, and missed their small coefficients by up to 7 μV/K. Our only test on a doped crystal whose bands overlap by over 0.1 eV in r²SCAN was Cu₃SbSe₄, which is really a semiconductor, and there it missed measured coefficients by up to 370 μV/K."}, "notes": ["BoltzTraP2 interpolated the bands from 52 k-points that symmetry leaves distinct, and misses further points near the edges by about 2 meV.", "Each mass is that of one parabolic band with as many holes and the same conductivity or Seebeck coefficient. Those are of the holes alone, and count the undoped crystal's own among them.", "While one sign of carrier conducts, the coefficient depends on how the relaxation time changes with energy, and not on its length. The second set of values has scattering in proportion to the density of states, which in doped crystals missed measurements by more, nearly always falling short, and sometimes had the wrong sign. Among undoped semimetals it had the measured sign in CoSi, NbP, NbAs, TaAs and ScAs, but on r²SCAN's bands not in Fe₂VAl.", "Doping only moves the Fermi level in the static crystal's bands, which is crude at 10²¹ per cm³. Phonon drag and polarons are left out, and whether the crystal can be so doped or so heated isn't calculated."], "caution": "Some of these results are doubtful; see the notes after them.", "values": {"net_doping_per_cm3": [1e+18, 1e+19, 1e+20, 1e+21], "seebeck_coefficient_microvolt_per_K": {"300 K": [41, 47, 69, 15], "600 K": [27, 30, 56, 30], "900 K": [36, 38, 52, 44]}, "seebeck_coefficient_with_scattering_by_density_of_states_microvolt_per_K": {"300 K": [88, 91, 101, 0], "600 K": [109, 108, 97, 1], "900 K": [97, 97, 87, 5]}, "conductivity_over_relaxation_time_1e18_per_ohm_m_s": {"300 K": [4.5, 4.6, 6.5, 38], "600 K": [8.4, 8.4, 9.6, 38], "900 K": [13, 13, 14, 37]}, "undoped_seebeck_coefficient_microvolt_per_K": {"300 K": 41, "600 K": 26, "900 K": 36}, "undoped_seebeck_coefficient_with_scattering_by_density_of_states_microvolt_per_K": {"300 K": 87, "600 K": 109, "900 K": 98}, "undoped_conductivity_over_relaxation_time_1e18_per_ohm_m_s": {"300 K": 4.5, "600 K": 8.4, "900 K": 13}, "undoped_carriers_of_each_sign_per_cm3": {"300 K": 5.6e+19, "600 K": 1.2e+20, "900 K": 2.1e+20}, "fermi_level_below_the_valence_band_top_eV": {"300 K": [0.0, 0.0, 0.04, 0.45], "600 K": [0.02, 0.03, 0.06, 0.45], "900 K": [0.07, 0.07, 0.09, 0.43]}, "conductivity_mass_in_electron_masses": {"300 K": [0.59, 0.59, 0.59, 0.74], "600 K": [0.59, 0.59, 0.59, 0.75], "900 K": [0.61, 0.61, 0.62, 0.77]}, "seebeck_mass_in_electron_masses": {"300 K": [1.1, 1.1, 0.95, 0.49], "600 K": [0.77, 0.76, 0.71, 0.5], "900 K": [0.64, 0.64, 0.62, 0.5]}, "highest_power_factor_over_relaxation_time_1e10_W_per_m_K2_s": {"300 K": 3.3, "600 K": 6.2, "900 K": 9.4}, "doping_at_that_power_factor_per_cm3": {"300 K": 1e+20, "600 K": 3e+20, "900 K": 5e+20}, "seebeck_coefficient_at_that_power_factor_microvolt_per_K": {"300 K": 67, "600 K": 63, "900 K": 64}, "overlap_of_these_bands_eV": 0.06}, "structure": {"origin_choice": 2, "cell": {"a": 10.145}, "sites": [["Lu", "16c", 0, 0, 0], ["Ta", "16d", 0.5, 0.5, 0.5], ["O", "8a", 0.125, 0.125, 0.125], ["O", "48f", 0.4015, 0.125, 0.125]], "relaxed_in": "r²SCAN", "starting_structure": "a guess, made by putting other elements into another crystal's structure, and relaxing or resizing it with learned potentials"}, "ground_state": {"method": "r²SCAN", "program": "dft", "energy_above_hull_meV_per_atom": 126, "magnetic_order": "none"}, "notes_on_the_results": {"notes": ["The bands are r²SCAN's, corrected by a fit to HSE06's own levels at 45 k-points. Near the edges the fit misses a point that is left out of it by about 10 meV, on average.", "The bands have an overlap of 0.06 eV, against an overlap of 0.17 eV in r²SCAN with spin–orbit coupling. A narrow gap or an overlap can change much with the method, and these results with it. HSE06 was made self-consistent on a thin k-mesh, which can widen a narrow gap by about 0.05 eV.", "Within 0.3 eV of their top, the valence bands have maxima at a point near k = (0.13, 0.13, 0.1) (one valley). Here k is in the reciprocal axes of the conventional cell. Valleys with a barrier of under 15 meV between them count as one.", "If the real crystal has a gap, even HSE06 may leave it too narrow or closed, since the structure was relaxed without one, which can move the bonds that set it.", "The undoped crystal's own electrons and holes change the coefficient by 10 μV/K or more up to 10²⁰ per cm³ at 300 K, up to 10²⁰ at 600 K and up to 10²⁰ at 900 K, and the second set's often at heavier doping and lower temperature too. Those values hang on the overlap, and on giving electrons and holes the same relaxation time.", "The undoped values hang on the overlap, and the coefficient above all on the assumption that electrons and holes have the same relaxation time.", "The highest power factor is sought among the dopings of 10¹⁷ to 10²¹ per cm³ that give the coefficient the carriers' own sign, and leave the Fermi level within 0.5 eV of the overlap. At 300, 600 and 900 K its coefficient is under 100 μV/K in size, so the carriers' own conduction of heat would leave a poor thermoelectric.", "The remaining notes are on the crystal's structure and ground state.", "The ground state's bands, in r²SCAN, touch or overlap only slightly, and that functional can close a real gap."]}, "run_times": {"this_property": ["r²SCAN+SOC single point with band energies, 7 runs (22 atoms, 6×6×6 k-mesh): from 16 s (bands at 3 k-points) to 54 s (bands at 39 k-points) on 16 vCPUs (Intel Xeon), summing to 4.4 min.", "Gaussian-process model of a hybrid's correction to the bands, 4 runs: 1 to 2 s each on 4 vCPUs (AMD EPYC), summing to 5 s.", "HSE06+SOC single point with band energies, 7 runs (22 atoms, 16 k-points, bands at 6 k-points, light settings): 77 s to 2.7 min each on 32 vCPUs (Intel Xeon), summing to 13 min.", "BoltzTraP2, band interpolation and Boltzmann transport (22 atoms, 9 bands, 52 irreducible k-points): 4 s on 4 vCPUs (AMD EPYC).", "BoltzTraP2, band interpolation and search for valleys (22 atoms, 9 bands, 52 irreducible k-points): 2 s on 4 vCPUs (AMD EPYC).", "Together these used 7.9 vCPU-hours."]}}